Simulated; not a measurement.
{"formula": "Mg4Se3S", "space_group": "R3m", "property": "infrared spectrum", "method": {"name": "r²SCAN+rVV10, from the harmonic vibrations at Γ and the Born charges, with the response to a field in r²SCAN", "program": "dft", "known_error": "In our tests of r²SCAN on 200 measured infrared and Raman lines of 41 crystals, half of the frequencies were within 1.6% and nine in ten within 7%, soft ones worst, but no intensity was compared with a measurement."}, "notes": ["By symmetry, the optical modes are 7A1 + 7E, seen in both Raman and infrared spectra.", "Only a few kinds of bond are examined in naming a mode's motion, so it may also stretch others.", "The lines are at their harmonic, transverse frequencies. Stability away from Γ wasn't calculated. Intensities are areas, averaged over directions and for a mole of the formula as it's written. A relative one has the largest as 100. Brackets give the direction of the field that is absorbed. Only the main shares of the kinetic energy are given.", "The remaining notes are on the crystal's structure and ground state.", "The gap in r²SCAN+rVV10 is typically 20 to 30% too narrow, by our tests."], "caution": "The crystal's structure or ground state is in some doubt; see the notes after the results.", "structure": {"cell": {"a": 4.14, "c": 40.621}, "sites": [["Mg", "3a", 0, 0, 0], ["Mg", "3a", 0, 0, 0.2483], ["Mg", "3a", 0, 0, 0.4965], ["Mg", "3a", 0, 0, 0.7447], ["Se", "3a", 0, 0, 0.1851], ["Se", "3a", 0, 0, 0.4334], ["Se", "3a", 0, 0, 0.9368], ["S", "3a", 0, 0, 0.6845]], "relaxed_in": "r²SCAN+rVV10", "starting_structure": "a calculated one from the Materials Project"}, "values": {"infrared_active_lines": 14, "strongest_line_cm-1": 283, "its_intensity_km_per_mol": 892, "total_intensity_km_per_mol": 2461, "highest_polar_longitudinal_frequency_cm-1": 396, "lines": [{"frequency_cm-1": 44, "symmetry": "E (⊥ c)", "relative_intensity": 0, "raman_active": true, "kinetic_energy": "Se 75%, Mg 24%"}, {"frequency_cm-1": 46, "symmetry": "E (⊥ c)", "relative_intensity": 0, "raman_active": true, "kinetic_energy": "Se 68%, Mg 26%"}, {"frequency_cm-1": 70, "symmetry": "E (⊥ c)", "relative_intensity": 0, "raman_active": true, "kinetic_energy": "Mg 38%, S 38%, Se 23%"}, {"frequency_cm-1": 118, "symmetry": "A1 (∥ c)", "relative_intensity": 0, "raman_active": true, "kinetic_energy": "Se 83%, Mg 17%"}, {"frequency_cm-1": 133, "symmetry": "A1 (∥ c)", "relative_intensity": 0, "raman_active": true, "kinetic_energy": "Se 63%, Mg 21%, S 15%"}, {"frequency_cm-1": 202, "symmetry": "A1 (∥ c)", "relative_intensity": 0, "raman_active": true, "kinetic_energy": "Se 48%, S 34%, Mg 18%"}, {"frequency_cm-1": 281, "symmetry": "E (⊥ c)", "relative_intensity": 0, "raman_active": true, "kinetic_energy": "Mg 77%, Se 23%", "motion": "stretches Mg–Se"}, {"frequency_cm-1": 282, "symmetry": "E (⊥ c)", "relative_intensity": 11, "raman_active": true, "kinetic_energy": "Mg 77%, Se 23%", "motion": "stretches Mg–Se"}, {"frequency_cm-1": 283, "symmetry": "E (⊥ c)", "relative_intensity": 100, "raman_active": true, "kinetic_energy": "Mg 77%, Se 23%", "motion": "stretches Mg–Se"}, {"frequency_cm-1": 288, "symmetry": "A1 (∥ c)", "relative_intensity": 78, "raman_active": true, "kinetic_energy": "Mg 76%, Se 17%", "motion": "stretches Mg–Se"}, {"frequency_cm-1": 306, "symmetry": "E (⊥ c)", "relative_intensity": 72, "raman_active": true, "kinetic_energy": "Mg 55%, S 45%", "motion": "stretches Mg–S"}, {"frequency_cm-1": 318, "symmetry": "A1 (∥ c)", "relative_intensity": 2, "raman_active": true, "kinetic_energy": "Mg 95%", "motion": "stretches Mg–Se"}, {"frequency_cm-1": 335, "symmetry": "A1 (∥ c)", "relative_intensity": 0, "raman_active": true, "kinetic_energy": "Mg 83%, Se 16%", "motion": "stretches Mg–Se"}, {"frequency_cm-1": 375, "symmetry": "A1 (∥ c)", "relative_intensity": 12, "raman_active": true, "kinetic_energy": "Mg 63%, S 35%", "motion": "stretches Mg–S"}]}, "ground_state": {"method": "r²SCAN+rVV10", "program": "dft", "energy_above_hull_meV_per_atom": 39, "magnetic_order": "none"}, "notes_on_the_results": {"notes": ["The Born charges, as means over directions and each element's atoms, are 1.89 for Mg, −1.86 for Se and −1.99 for S.", "The remaining notes are on the crystal's structure and ground state.", "Another structure of this formula, one from Alexandria in space group Pmn2_1, lies 11 meV per atom below the crystal."]}, "run_times": {"this_property": ["r²SCAN+rVV10 finite-difference Γ-point phonons with their ground state (8 atoms, 64 k-points): 3.0 min on 4 vCPUs (Intel Xeon Platinum 8259CL).", "r²SCAN DFPT permittivity and Born charges with their ground state (8 atoms, 64 k-points, further k-points of its own for the field's response): 38 s on 4 vCPUs (Intel Xeon 6975P-C).", "Together these used 15 vCPU-minutes."]}}